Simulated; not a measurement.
{"formula": "Sc7Ni2Te2", "space_group": "Imm2", "property": "magnetic ground state among collinear orders", "method": {"name": "r²SCAN", "program": "dft", "known_error": "On metals with no moment on V to Ni or in an f shell in our tests, it told rightly whether a magnet has a net moment or is an antiferromagnet in 4 of 7, gave moments to 7 of 18 that have no magnetic order, and made weak magnets' moments several times too large. Its competing phases and elements may have used any of our builds. Put on one zero, their energies agreed within 0.13 meV per atom in nine of ten, but about one magnetic run in fifty ended in another state."}, "notes": ["The moments are spins alone, and a site's is that within a sphere whose radius is about 0.4 of its atom's shortest bond.", "A label such as Sc1 counts that element's sites, in the structure's order.", "The values with spin–orbit coupling rest on a further run, with no atom moved and the spins started along c. All the others leave it out.", "The polarisation is averaged over about 0.1 eV."], "caution": "Some of these results are doubtful; see the notes after them.", "structure": {"cell": {"a": 3.671, "b": 14.344, "c": 8.997}, "sites": [["Sc", "2a", 0, 0, 0], ["Sc", "4d", 0, 0.1346, 0.416], ["Sc", "4d", 0, 0.3132, 0.6225], ["Sc", "4d", 0, 0.3539, 0.2729], ["Ni", "4d", 0, 0.2355, 0.9347], ["Te", "2a", 0, 0, 0.663], ["Te", "2b", 0, 0.5, 0.7622]], "relaxed_in": "r²SCAN", "starting_structure": "a calculated one, made by putting other elements into a structure from the Materials Project or the Crystallography Open Database and relaxing it with the learned potential PET-OMat"}, "values": {"magnetic_order": "ferromagnetic", "kind_of_order_is_decided_in_this_method": false, "net_moment_μB_per_formula_unit": 0.69, "magnetisation_T": 0.034, "site_moments_μB": {"Sc1": 0.09, "Sc2": 0.05, "Sc3": 0.05}, "spin_polarisation_at_fermi_level_percent": 9, "with_spin_orbit": {"net_spin_moment_μB_per_formula_unit": 0.79}, "without_it_on_the_same_k_points": {"net_spin_moment_μB_per_formula_unit": 0.79}, "list_of_orders": [{"order": "parallel spins", "energy_meV_per_magnetic_atom": -2.1}, {"order": "no moments", "energy_meV_per_magnetic_atom": 0}]}, "ground_state": {"method": "r²SCAN", "program": "dft", "energy_above_hull_meV_per_atom": 5}, "notes_on_the_results": {"notes": ["By their coarse meshes of k-points, the list's energies can be several meV off.", "The magnetic order is undecided, since the lowest states are too close to rank with confidence. One of them has no moments, and the values are for another. The pairs that Te bridges at over 140° are Sc–Te–Sc at 5.62 Å (141°). DFT often gives a metal weak moments that the real one lacks, so this one's may not be real.", "This is the lowest state found from 11 collinear starts. The list's distances and energies, per magnetic atom, are from rougher runs with fewer k-points, on the structure relaxed from parallel spins. With the full k-points, and relaxed only where that promised a gain, the best other state lies 0.9 meV per magnetic atom higher. The atoms that count as magnetic here are 5/7 of the Sc."]}}